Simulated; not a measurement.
{"formula": "Sc8CoAl2", "space_group": "Immm", "property": "orbital make-up of the electronic states", "method": {"name": "r²SCAN, with Löwdin's projections of the states", "program": "our DFT code", "known_error": "In our tests on 61 crystals, our DFT code and VASP agreed within 0.05 eV on a centre and 1 point on a share nine times in ten, but another choice of orbitals often changes a share by 10 to 60% of itself, and typically moves a centre by 0.1 eV, or by 0.3 for an early metal's d and 0.7 for a metal's p."}, "notes": ["Our DFT code projects the states on free atoms' orbitals, made orthogonal by Löwdin's method, and our own script averages over energy, so counts and shares are approximate.", "A shell's centre is the mean energy of the middle 80% of its filled states, over all its element's atoms, and its marks are the means around their 10% and 90% points. Its count includes its share of the bonds, so a formally empty shell has one too.", "Energies are from the Fermi level, and states are counted down to −12 eV, or −17 for Sc 3d and Al 3p. A shell may have gaps between its marks, so its centre is a mean and needn't be a level. Weight in a distant band can pull a mark far out, and the centre too.", "Densities of states are of both spins, and are converged to about 5%, except beside narrow peaks and in dips. Those at the Fermi level are averaged over about 0.1 eV, so beside a steep edge they take in its tail.", "The rest of the states lies in shells that aren't named, such as most elements' outer s, or in no orbital, as between the atoms. Most metals' empty p shells aren't projected on, so their neighbours' counts and shares take in part of that weight.", "The d shell of Sc is wide enough to take in part of the neighbours' states, so its weight in the filled states and at the Fermi level can be too high.", "The remaining notes are on the crystal's structure and ground state.", "r²SCAN puts the magnetic metals Cr, Fe and Co too low in energy beside many of their compounds, so one that has been made can seem unstable, most of all where that element is among its competing phases.", "r²SCAN can give a metal moments that are too large, or that the real one lacks, and can choose the wrong order."], "values": {"filled_shells": {"Sc 3d": {"electrons_per_atom": 1.9, "centre_eV": -1.36, "lower_mark_eV": -3.1, "upper_mark_eV": -0.3}, "Co 3d": {"electrons_per_atom": 7.9, "centre_eV": -2.15, "lower_mark_eV": -2.7, "upper_mark_eV": -1.4}, "Al 3p": {"electrons_per_atom": 2.9, "centre_eV": -1.93, "lower_mark_eV": -3.5, "upper_mark_eV": -0.8}}, "states_at_the_fermi_level_per_eV_per_atom": 0.78, "mean_states_per_eV_per_atom_in_ranges_from_the_fermi_level": {"−1.5 to 0 eV": 0.83, "−0.3 to 0 eV": 0.63, "0 to 0.3 eV": 1.03, "0 to 1.5 eV": 1.17}, "shares_at_the_fermi_level_percent": {"Sc 3d": 80, "Al 3p": 5, "Co 3d": 3, "the rest": 12}, "states_at_the_fermi_level_per_eV_per_atom_of_its_element": {"Sc 3d": 0.86, "Co 3d": 0.3, "Al 3p": 0.2}}, "structure": {"cell": {"a": 4.973, "b": 6.409, "c": 14.556}, "sites": [["Sc", "4g", 0, 0.248, 0], ["Sc", "4i", 0, 0, 0.191], ["Sc", "8l", 0, 0.2382, 0.3736], ["Co", "2b", 0, 0.5, 0.5], ["Al", "4j", 0.5, 0, 0.3148]], "relaxed_in": "r²SCAN", "starting_structure": "a calculated one from the Alexandria database"}, "ground_state": {"method": "r²SCAN", "program": "our DFT code", "energy_above_hull_meV_per_atom": 45, "magnetic_order": "ferrimagnetic"}, "notes_on_the_results": {"notes": ["Within 1.5 eV of the Fermi level the density of states, per eV and atom and averaged over about 0.1 eV, is highest (1.52) at +0.85 eV. Within 1.5 eV of the Fermi level it is lowest (0.61) at −0.15 eV."]}, "run_times": {"this_property": ["Our DFT code, r²SCAN single point with density of states (11 atoms, 8×8×8 k-mesh, 14×14×14 k-mesh for the density of states, spin-polarised): 1.9 min on 16 vCPUs (AMD EPYC)."]}}